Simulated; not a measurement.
{"formula": "Li6Sb2S7", "space_group": "C2/m", "property": "Mössbauer parameters", "of": {"nucleus": "121Sb"}, "method": {"name": "r²SCAN", "program": "dft", "known_error": "In our tests its isomer shifts missed 16 measured ones by 0.5 mm/s on average, and its quadrupole couplings missed 83 measured ones of various elements, three of them Sb's, by 10% in the median."}, "notes": ["The parameters are for atoms at rest. Velocities are for the γ ray of 37.13 keV. The coupling is eQVzz, for the ground level's tabulated quadrupole moment Q of −543 mb (Stone, IAEA, INDC(NDS)-0833, 2021).", "The isomer shift is against InSb, from the density at the nucleus by a straight line that is fitted to the measured shifts of 16 sites. In our tests that line put InSb itself at +0.47 mm/s, and not at zero. How well it ranks similar crystals hasn't been tested.", "Spin–orbit coupling is left out, which can move the gradients at and beside Sb. In our tests it moved some heavy elements' by next to nothing, and Bi's in Bi₂Se₃ by over half."], "structure": {"cell": {"a": 12.664, "b": 7.545, "c": 6.478, "beta": 109.83}, "sites": [["Li", "4i", 0.3493, 0, 0.2494], ["Li", "8j", 0.1406, 0.2197, 0.2733], ["Sb", "4i", 0.1275, 0, 0.7474], ["S", "2a", 0, 0, 0], ["S", "4e", 0.25, 0.25, 0], ["S", "4h", 0, 0.2398, 0.5], ["S", "4i", 0.2608, 0, 0.5425]], "relaxed_in": "r²SCAN", "starting_structure": "a calculated one from the Alexandria database"}, "values": {"sites": {"Sb": {"isomer_shift_mm_per_s": -2.29, "quadrupole_coupling_mm_per_s": 4.0, "Vzz_1e21_V_per_m2": -9.13, "asymmetry": 0.21, "Vzz_axis": "towards a neighbouring S"}}}, "ground_state": {"method": "r²SCAN", "program": "dft", "energy_above_hull_meV_per_atom": 66, "magnetic_order": "none"}, "notes_on_the_results": {"notes": ["By Löwdin's projections, Sb's valence shell holds 1.61 s and 2.38 p electrons, of which the p orbital along the axis of Vzz holds 0.82 electrons, and the two across it 0.78 each on average. These counts move charge from anions to cations, so they compare only between sites with like neighbours, and to about 0.03 electron. In our tests an imbalance of under 0.2 electron followed the gradient poorly. In a few test crystals an s electron was worth about −19 mm/s of shift, and a p electron +1."]}, "run_times": {"this_property": ["r²SCAN single point with electric field gradients, 2 runs (15 atoms): 10 s (336 k-points) and 19 s (675 k-points) on 16 vCPUs (Intel Xeon).", "r²SCAN single point (15 atoms, 336 k-points): 19 s on 16 vCPUs (Intel Xeon).", "Together these used 13 vCPU-minutes."]}}